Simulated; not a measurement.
{"formula": "Gd2Ge2O7", "space_group": "P4_12_12", "property": "refractive index and optical absorption", "method": {"name": "r²SCAN by independent particles, moved to HSE06's gap, without excitons, local fields, phonons or spin–orbit coupling", "program": "dft", "known_error": "We have no test on magnets, and in our tests on 54 other crystals with direct gaps over 1.2 eV, it missed the refractive index measured below the gap by 3% on average."}, "notes": ["In a magnet one shift for all transitions is crude, and those within an ion's own shell, which colour many such crystals, are missing. r²SCAN misplaces the f levels of Gd, so the transitions from or to them are unreliable.", "The remaining notes are on the crystal's structure and ground state.", "The gap in r²SCAN is typically 20 to 30% too narrow, by our tests.", "r²SCAN can choose the wrong magnetic order, or give one to a crystal that really has none."], "caution": "The crystal's structure or ground state is in some doubt; see the notes after the results.", "values": {"refractive_index_at_long_wavelengths": 1.85, "electronic_permittivity": 3.42, "refractive_index_at_589_nm": 1.87, "refractive_index_at_589_nm_by_polarisation": {"across c": 1.88, "along c": 1.86}, "birefringence_at_long_wavelengths": 0.019, "birefringence_at_589_nm": 0.02, "abbe_number": 49, "onset_of_direct_absorption_at_1_per_μm_eV": 5.74, "onset_above_band_gap_eV": 0.07, "onset_of_direct_absorption_at_10_per_μm_eV": 6.51, "direct_absorption_at_589_nm_per_μm": 0, "efficiency_of_an_ideal_solar_cell_0.5_μm_thick_by_direct_absorption_percent": 0.0}, "measured": ["Measured on Gd2Ge2O7 (phase not stated): refractive index 1.922."], "structure": {"cell": {"a": 6.889, "c": 12.548}, "sites": [["Gd", "8b", 0.1227, 0.3501, 0.1152], ["Ge", "8b", 0.0985, 0.1549, 0.629], ["O", "4a", 0.8038, 0.8038, 0], ["O", "8b", 0.0276, 0.0756, 0.8752], ["O", "8b", 0.0607, 0.6615, 0.1777], ["O", "8b", 0.143, 0.3105, 0.2959]], "relaxed_in": "r²SCAN", "starting_structure": "a calculated one from the Open Quantum Materials Database"}, "ground_state": {"method": "r²SCAN", "program": "dft", "energy_above_hull_meV_per_atom": 0, "magnetic_order": "antiferromagnetic", "kind_of_order_is_decided_in_this_method": false}, "notes_on_the_results": {"notes": ["Every transition is moved up by 1.17 eV, which makes the least direct gap 5.67 eV, as in HSE06. That is also its band gap.", "The transition across r²SCAN's least direct gap, at Γ, is allowed: its Kane energy 2|p|²/m is 1.52 eV, as a mean over polarisations (1.2 across c and 2.2 along c). That is summed over the 2 transitions within about 0.03 eV of the lowest. Another strong transition lies only 0.07 eV higher, and isn't counted.", "The polarisations' onsets lie close together: their spread, from where one reaches 1 per μm to where all do, is 0.03 eV.", "Up to 13 eV, the mean ε₂, smoothed by 0.1 eV, has a peak of 4.1 at 9.2 eV.", "The onsets share the error of HSE06's gap. In our tests on crystals other than halides to which it gave 4 to 6 eV, HSE06 missed 14 measured band gaps by 0.4 eV on average, nearly always too narrow, and 28 edges of absorption by as much, either way.", "The remaining notes are on the crystal's structure and ground state.", "The magnetic order is undecided, since the lowest states are too close to rank with confidence."]}, "run_times": {"this_property": ["HSE06 single point with band energies (44 atoms, 8 k-points, bands at 4 k-points, spin-polarised): 1.8 min on 32 vCPUs (AMD EPYC).", "r²SCAN single point with independent-particle optics, 2 runs (44 atoms, 64 k-points, spin-polarised): 4.9 min (1 k-point for the optics, 171 empty bands) and 51 min (225 empty bands, k·p interpolation between the k-points) on 16 vCPUs (AMD EPYC).", "Together these used 16 vCPU-hours."]}}